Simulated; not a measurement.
{"film": "NiAl", "face": "NiAl(100)", "precursor": "NiCp(NO)", "co_reactants": ["Al(CH3)3", "H2"], "abbreviations": {"CpH": "cyclopentadiene, C5H6", "Cp": "cyclopentadienyl, C5H5"}, "about": "A calculated cycle of thermal atomic layer deposition (ALD), in growth on one face of the film itself, so it says nothing of nucleation on another material. Its values are calculated, and use a measurement only where they say so. The precursor and the process may never have been tried, and volatility wasn't calculated. * marks an adsorbed species, (g) a gas and (s) a solid. Formulas show which atoms are joined, and no multiple bonds.", "caveat": "In rev-vdW-DF2's tests of this slab with Cl, CO and an adatom, a finer k-mesh than the energies' moved an energy of adsorption by up to 0.02 eV (1.4%), a wider cell (where the site was the same) by 0.007 eV (0.4%), and more held layers by 0.03 eV (1.9%), where the percentages are of those energies' mean size.", "series": ["Thermal ALD on NiAl(100) with Al(CH3)3 and then H2, in which the metal's precursor changes", "Thermal ALD on NiAl(100) from NiCp(NO), in which the co-reactant changes", "Thermal ALD from NiCp(NO) and Al(CH3)3 and then H2, in which the film or its face changes"], "conditions": "NiCp(NO) at 10 Pa for 2 s, then Al(CH3)3 at 100 Pa for 10 s, then H2 at 100 Pa for 10 s, each followed by 5 s in vacuum. Single Al(CH3)3 units are in equilibrium with larger molecules, which are taken to land as such units with no barrier.", "method": {"slab": "The slab was cut from the crystal at rev-vdW-DF2's lattice (a = 2.881 Å), and is 8.6 Å thick, with its lowest 57% of atoms held and Al outermost. In rev-vdW-DF2 its surface energy is 26% above that of the lowest face that was tried, (110), at chemical potentials midway between those of the film's equilibria with its two neighbouring solids.", "dft": "Plane-wave PAW DFT in our DFT code. Each adsorbed fragment and each step was calculated alone on a slab about 11 to 14 Å wide. Learned potentials proposed poses and paths, and rev-vdW-DF2 gave the structures and the adsorbates' harmonic vibrations. r²SCAN+rVV10, optB88-vdW and RPBE are single points on those. optB88-vdW is close kin to rev-vdW-DF2, so their agreement shows little. RPBE has no dispersion, and can leave a molecule unbound on those structures, which acts as a false barrier to its landing, so its kinetics means little for bulky precursors.", "network": "The steps were listed by rule: the loss of each ligand, the scissions of small fragments, chosen transfers of H and of ligands, and the ways to volatile products. A step outside that list may be faster. A metal complex or silane that any of our cycles doses is taken only in the pose in which it lands, even where a step makes it on the face. Some have a form that is lower by 0.2 to about 2 eV, so such a step can be far too slow. A larger ligand breaks down only by the one or two routes that a rough search with the learned potential PET-MAD found easiest, and takes H in one order. That choice matters: for one Ru precursor, adding other cycles' carbon fragments cut the growth 7 to 600 times, and the precursor's own deposition thousands of times. The co-reactant by itself runs on all this cycle's steps, which depend on the precursor's ligands, so its own deposit, and whether growth counts as self-limited, can differ greatly between cycles on one face.", "rates": "Harmonic transition-state theory, on the adsorbates' own modes less a saddle's lowest, with those under 50 cm⁻¹ raised to that, and ideal gases with their full entropy. There's no tunnelling, and equivalent paths count once. Diffusion and a molecule's landing in its adsorbed state are assumed to have no barrier. An atom joins or leaves a solid, with no barrier, as a bare adatom. On a flat face a lone one usually lies well above the solid, so the last ligand may leave more easily at a real step or island. A metal atom can also do so with one of the face's O, as at a kink, and in a further run with one halogen. Either can give etching, which may or may not be real. Where DFT's layers of a compound film's own elements, or of Al or Zn, gather into islands, atoms also pass straight between those and the solids, which can speed etching as well as growth, though a step's values are a lone adatom's. Other atoms first have to leave theirs.", "simulation": "Our own mean-field rate equations, with 15 sites a nm² and nothing fitted to measurements, ran from the clean face for up to 100 cycles. Residues can go on building up for thousands, so even a growth that isn't marked as still changing may later fall, or stop. By-products never return, one with a metal, Si or B but no C or H leaves no faster than its vapour pressure in that functional allows (where it isn't also a reactant, and the calculated solids and 100 Pa of O2 can make it up; RPBE's is often many powers of ten above the others', and can give false etching), and the face keeps its structure. In a cycle, residues stay on top and block the face, and a solid that their chemical potentials favour is only noted. The precursor was also run by itself, on the steps that all its cycles on this face share, and once more with its metal's carbides, nitrides, oxides and phosphides free to grow and one atomic layer of the film within reach. Any carbon of its own can also become graphite, with no barrier, in a third such run, and in no other. In those three its own O, and its N except on a nitride, are crowded as its other fragments are. No other solid has a surface of its own, so the model can miss the growth of an oxide that ends a real window. The cycles ended sooner only where they repeated exactly, or were very slow to integrate. Any others are marked as still changing if their deposit varied by over 5% plus 0.005 atoms a nm² in the last 30, unless they swing. A swing's mean can depend on the time steps. The metal and each calculated compound of the film's two elements can grow, with no barrier to nucleation or to mixing, though a bare metal atom reaches a compound only through its pure solid, and one atomic layer of the earlier film can react in each cycle, or in the whole of a reactant's run by itself. Many windows rest on that depth. Bare foreign adatoms that are under 1e-20 a site name no solid, unless the face also holds islands of them, or bare carbon chains.", "crowding": "A fragment's binding weakens as in DFT's layers of it, or of one with the same two or more atoms other than H, and steeply beyond the densest, which a small cell can make too sharp for a large ligand. Any other, and NH3, is raised by the layer's spreading pressure times its van der Waals footprint, and if it's volatile by at most its binding. Any attraction in DFT's layers is left out, unless single atoms gather into islands. A gas with a calculated vapour pressure counts as volatile above 1e-4 Pa, a sharp switch that can itself start or stop the growth. Only this cycle's own layers lend their curves, so another cycle on this face may crowd the same fragment differently. A molecule that may lie on top of the layer takes almost no room, so one that evaporates slowly can pile up past a layer. A metal complex's saddle is raised as its reactants are, and any other by the mean of its two sides. There are no hydrogen bonds between unlike species, so NH3 and H2O are hindered too much. In 5678 of our rev-vdW-DF2 calculations of a fragment or a saddle in a layer of another, made after this rule was chosen, the mean rise was 0.52 eV, and 0.80 eV by this rule, whose mean error was 0.50 eV (77% of the rises' mean size). 40% of those layers were of O, CO, Cl or F, and 75% on pure metals. A full layer can jam, since a step's products need their whole size in it, which can give a false lack of growth. Growth can be very sensitive to those sizes: making one residue 7% smaller cut one cycle's a hundredfold, and giving fragments that differ only in H their own sizes, in place of one, moved some onsets by over 200 K, in several functionals alike. The model also assumes that H crowds only H, that bare metal atoms crowd only each other, that a co-reactant's own O, N, halogen, Si, B, Al or Zn species crowd only each other (but for O beside a halide or oxide precursor), and that all the rest crowd each other. In DFT's layers those groups do crowd each other. The assumption stands in for a real layer's defects and for reactions on top of it, so the groups' amounts can add up to more than a real face holds. One further run has a single group. Where a layer was calculated in two cells, and its lone fragment binds more strongly in the wider one than in the narrower, that gain is left out, as is any smaller repulsion."}, "checks_against_measurements": ["This model missed our pass mark against published processes (70% of each outcome right, and temperatures within 50 K, better than guessing their median and 75% in order). So did an earlier version, whose cases guided its changes. It ran at its own doses, on flat faces, and is fitted to no case, but wasn't built blind to any. Growth counted, self-limited or not, at any temperature that the paper tried, unless one foreign solid stayed favoured. The figures are rev-vdW-DF2's. Its new cases are too few for a pass. Of 6 processes that grew the metal, it grew it in 3, but all of those are just old cases with one more dose. In 6 that grew an oxide or a nitride, it grew no metal, but nothing else either. For 7 precursors, its temperatures of decomposition were a mean 219 K from the published ones (42% of the absolute temperature; +162 K with its sign), or 120 K (23%; +40 K) if their carbon can become graphite, against 85 K for guessing their median. Many of the published ones are only upper bounds, and one is disputed. On the old cases, which are no test of the changes, it grew the metal in 19 of the 24 that did (RPBE in 4, and rev-vdW-DF2 in 2 if every adsorbate crowds every other), and wrongly in 3 of the 11 that didn't. It was off by 78 K (16%; +58 K) in 18 lowest reported temperatures of growth, against 47 K for guessing, and by 267 K (50%; +255 K) in 8 of decomposition, or 126 K (24%; +37 K) with graphite, against 86 K. Temperatures outside 50 to 650 °C count as those ends, and without graphite 9 of the 15 precursors didn't decompose below 650 °C. Most of the processes that grew the metal burn the ligands of Ru, Rh or Ir, and none confirms the model's growth from a chloride, or of a silicide or an aluminide.", "The model also missed our pass mark on published processes for Co, Cu, Ni, Pt, W and four nitrides, with no silicide or aluminide among them. They were listed beforehand, but the model was then changed after runs on closely related cycles, and a few weren't calculated. In rev-vdW-DF2 it grew the metal in 13 of 15 that did (7 if every adsorbate crowds every other, and 4 in RPBE), though two of those were only a Cu precursor's own decomposition. The count stayed at 13 until more of nitrogen's steps were added, which made it 14, but that came after these results had been seen, so the gain is no test. It grew the metal in just 2 of 12 more that had been set aside as poorer tests. It grew a conducting nitride in 2 of 10 that did, and only from 450 °C. Of 28 that gave an oxide, another nitride or nothing, it wrongly grew the conductor in 11 (4 with that crowding), and nothing in 14. With O₂ or O₃ as the only co-reactant, all 12 processes of Co, Cu, Ni and W really gave oxides, but it gave the metal in 7. It was off by a mean 122 K (23% of the absolute temperature; +89 K with its sign) in 11 lowest reported temperatures of growth, most of all on the nitrides, against 79 K for guessing their median. In 11 temperatures of decomposition, many only bounds and none on Cu or Ni, it was off by 264 K (51%; +264 K), or 135 K (26%; +84 K) with graphite, against 66 K. Those figures count as 650 °C the 2 that didn't grow below that, and the 7 that didn't decompose (1 with graphite).", "Against the tabulated enthalpies of 26 whole reactions of 12 precursors (halides, carbonyls and RuO₄), for each molecule of precursor, the mean absolute error was 1.57 eV (47% of the mean size) in rev-vdW-DF2, 1.59 (47%) in r²SCAN+rVV10, 1.94 (57%) in optB88-vdW and 1.76 (52%) in RPBE. Every one was too far uphill in every method, so the methods' spread doesn't show this error. VASP repeated three of them in all but RPBE, and was a further 0.05 to 0.36 eV uphill (2% to 13% of the error). In rev-vdW-DF2, 93 differences between them of over 0.3 eV (5.1 on average) were 15% off, and 95% had the right sign. So rev-vdW-DF2 missed our pass mark (0.5 eV and 15%). For 3 that burn two precursors' ligands, the mean absolute error was 5.53 eV (8.9% of the mean size) in rev-vdW-DF2, 4.46 (7.1%) in r²SCAN+rVV10, 5.67 (9.1%) in optB88-vdW and 4.88 (7.8%) in RPBE. So rev-vdW-DF2 missed our pass mark (the same).", "Against 15 barriers of small molecules on Ru, Rh, Ir and NiAl, derived from measurements (three are those of functionals that match molecular beams, one of them RPBE), the mean absolute error was 0.41 eV (46% of the mean size) in rev-vdW-DF2, 0.50 (55%) in r²SCAN+rVV10, 0.35 (39%) in optB88-vdW and 0.16 (18%) in RPBE. On average rev-vdW-DF2 put the 7 from the gas 0.56 eV (77%) too low, the 5 splittings on the surface 0.29 eV (31%) too low and the 3 recombinations 0.28 eV (22%) too high. In rev-vdW-DF2, 29 differences between them of over 0.2 eV (0.87 on average) were 58% off, and 86% had the right sign. So rev-vdW-DF2 missed our pass mark (0.2 eV and 25%, with differences under 50% off and 85% right in sign). RPBE met it. Trends between faces are barely tested. No measured case had a halogen, a precursor or a large ligand, or was on Mo or a silicide.", "Against 9 binding energies of H, O and small molecules on Ru, Rh and Ir, derived from measurements, the mean absolute error was 0.33 eV (29% of the mean size) in rev-vdW-DF2, 0.49 (43%) in r²SCAN+rVV10, 0.33 (29%) in optB88-vdW and 0.29 (25%) in RPBE. In rev-vdW-DF2, all of them were too strong. RPBE's error is mostly that of NH₃ and two alkanes, which it binds too weakly or not at all. In rev-vdW-DF2, 7 differences between them of over 0.2 eV (0.61 on average) were 25% off, and 100% had the right sign. So rev-vdW-DF2 missed our pass mark (0.2 eV and 25%, with differences under 50% off and 85% right in sign). Trends between faces are barely tested. No measured case had a halogen, a precursor or a large ligand, or was on Mo or a compound."], "this_network": {"fragments": 78, "steps": {"with a saddle": 100, "with no saddle on their lowest proposed path": 9, "with an estimated top": 5}, "layers": 21}, "how_steps_are_given": "Each functional's list is the reaction energy and the barrier (electronic, in eV), and log10 of the rate constant per second at 200, 300 and 400 °C. All are for the bare face, and count from reactants that lie apart, so crowding changes them. A rate is the constant times each reactant's coverage, and a landing's is for one site at its dose's pressure. The bonds and the prefactor are rev-vdW-DF2's, and the prefactor goes with the electronic barrier at 300 °C. The lists of fastest steps rank only scissions, chosen transfers and desorption, and not additions or most other reverse steps, which may be faster.", "cycle": {"simulation": "rev-vdW-DF2's at 400 °C", "outcome": "the cycles deposit an excess of the co-reactant's metal, with solid AlN favoured; the co-reactant by itself, from the clean face, goes on depositing its own metal", "route": "A closed route for one unit of film, which doesn't run at any useful rate. It's pieced together from the commonest steps in any of that simulation's cycles, with a preference for taking up a co-reactant and for ordinary by-products.", "net": {"reaction": "NiCp(NO)(g) + 2 Al(CH3)3(g) + H2(g) → NiAl(s) + AlCp(g) + CO(g) + 1/2 N2(g) + 5 CH4(g)", "electronic energy, and free energy at 200, 300 and 400 °C with each gas at 1 bar, in eV": {"rev-vdW-DF2": [-4.21, -5.79, -6.13, -6.46], "r²SCAN+rVV10": [-4.28, -5.86, -6.2, -6.53], "optB88-vdW": [-4.09, -5.67, -6.02, -6.35], "RPBE": [-4.33, -5.91, -6.26, -6.58]}, "agreement": "The functionals agree on the sign at 300 °C, where they differ by up to 0.24 eV, or 4% of its mean size.", "by_other_methods": {"about": "Enthalpy at 298 K, partly from measurement. The gases and the solid's free atoms are in each method, in Gaussians, with rev-vdW-DF2's vibrations. The atoms condense by their elements' measured enthalpies of sublimation (CRC Handbook, 2000), and a compound forms from its elements in rev-vdW-DF2. It has no spin–orbit coupling, whose lowering of a heavy atom would put deposition further downhill. No rate or simulation uses it. Against the tabulated enthalpies of 12 reductions of gaseous halides and oxides by H₂, the mean absolute error was 0.46 eV (20% of the mean size) in ωB97M-V, 0.55 (23%) in ωB97M(2) and 0.35 (15%) in CCSD(T). So ωB97M-V missed our pass mark (0.5 eV and 15%). On the 26 reactions by which the slabs' methods were checked, the mean absolute error was 0.72 eV (21% of the mean size) in ωB97M-V, 0.85 (25%) in ωB97M(2) and 0.32 (9.4%) in CCSD(T). On the 3 that burn ligands, the mean absolute error was 1.68 eV (2.7% of the mean size) in ωB97M-V, 1.68 (2.7%) in ωB97M(2) and 0.32 (2.1%) in CCSD(T) (on the 1 that gave a value). No scored case had Rh or Ir. The double hybrid ωB97M(2) can break down on Ni and Co complexes: it gives 4.0 eV for Ni(CO)4 → Ni + 4 CO, over twice CCSD(T)'s 1.9. No scored case had Co.", "enthalpy_at_25_°C_eV": {"CCSD(T)": -4.58, "ωB97M-V": -5.83, "ωB97M(2)": -4.17}}}, "doses": [{"dose": "NiCp(NO)", "sum": "NiCp(NO)(g) + 2 Al* + C* → NiAl(s) + AlCp(g) + CO(g) + 1/2 N2(g)", "steps": [{"step": "NiCp(NO)(g) → NiCp(NO)*", "rev-vdW-DF2": [-3.82, 0.0, 3.8, 3.8, 3.7], "r²SCAN+rVV10": [-4.2, 0.0, 3.8, 3.8, 3.7], "optB88-vdW": [-4.04, 0.0, 3.8, 3.8, 3.7], "RPBE": [-2.11, 0.0, 3.8, 3.8, 3.7]}, {"step": "NiCp(NO)* → NiCpN* + O*, with no saddle by assumption", "note": "Many starts of NiCp(NO)* fell apart as they relaxed on the learned potential PET-MAD, so the simulation lets it split and rejoin with no saddle, beside any path that has one. DFT didn't test that.", "reaction_energy_eV": {"rev-vdW-DF2": -3.09, "r²SCAN+rVV10": -3.08, "optB88-vdW": -3.25, "RPBE": -2.96}}, {"step": "NiCpN* → Ni(Cp)* + N*", "rev-vdW-DF2": [-1.24, 0.45, 8.2, 9.0, 9.6], "r²SCAN+rVV10": [-1.53, 0.48, 7.8, 8.7, 9.3], "optB88-vdW": [-1.13, 0.46, 8.0, 8.9, 9.5], "RPBE": [-1.53, 0.44, 8.3, 9.1, 9.6], "bonds_at_the_saddle": "Ni–N 2.13 Å", "log10_prefactor": 13.0}, {"step": "Ni(Cp)* → Ni* + (Cp)*", "rev-vdW-DF2": [-0.01, 1.02, 2.1, 3.9, 5.2], "r²SCAN+rVV10": [0.29, 1.28, -0.7, 1.6, 3.2], "optB88-vdW": [-0.15, 0.91, 3.3, 4.9, 6.0], "RPBE": [0.19, 1.13, 1.0, 3.0, 4.4], "bonds_at_the_saddle": "Ni–C 2.11 Å", "log10_prefactor": 12.9}, {"step": "Al* + (Cp)* → Al(Cp)*", "rev-vdW-DF2": [0.95, 1.54, -3.4, -0.5, 1.5], "r²SCAN+rVV10": [1.11, 1.71, -5.2, -2.1, 0.2], "optB88-vdW": [0.94, 1.53, -3.3, -0.5, 1.5], "RPBE": [1.07, 1.58, -3.8, -0.9, 1.2], "bonds_at_the_saddle": "Al–C 2.66 Å", "log10_prefactor": 13.0}, {"step": "Al(Cp)* → AlCp(g)", "rev-vdW-DF2": [2.57, 2.57, -9.3, -4.5, -1.2], "r²SCAN+rVV10": [2.79, 2.79, -11.6, -6.4, -2.8], "optB88-vdW": [2.61, 2.61, -9.7, -4.8, -1.4], "RPBE": [1.37, 1.37, 3.5, 6.0, 7.8], "log10_prefactor": 18.1}, {"step": "C* + O* → CO*", "rev-vdW-DF2": [1.71, 2.16, -10.1, -6.1, -3.3], "r²SCAN+rVV10": [1.8, 2.32, -11.8, -7.5, -4.5], "optB88-vdW": [1.84, 2.23, -10.8, -6.7, -3.8], "RPBE": [1.76, 2.22, -10.7, -6.6, -3.7], "bonds_at_the_saddle": "C–O 2.03 Å", "log10_prefactor": 12.9}, {"step": "CO* → CO(g)", "rev-vdW-DF2": [1.83, 1.83, -2.1, 1.2, 3.5], "r²SCAN+rVV10": [2.04, 2.04, -4.4, -0.7, 1.9], "optB88-vdW": [1.85, 1.85, -2.3, 1.0, 3.4], "RPBE": [1.1, 1.1, 5.6, 7.6, 8.9], "log10_prefactor": 17.3}, {"step": "2 N* → N2*", "times": "1/2", "rev-vdW-DF2": [2.02, 2.9, -18.1, -12.7, -8.9], "r²SCAN+rVV10": [2.23, 3.19, -21.2, -15.2, -11.1], "optB88-vdW": [2.07, 2.89, -18.0, -12.6, -8.8], "RPBE": [1.93, 2.78, -16.9, -11.7, -8.0], "bonds_at_the_saddle": "N–N 2.09 Å", "log10_prefactor": 12.8}, {"step": "N2* → N2(g)", "times": "1/2", "rev-vdW-DF2": [1.0, 1.0, 6.3, 8.1, 9.3], "r²SCAN+rVV10": [1.09, 1.09, 5.3, 7.3, 8.6], "optB88-vdW": [1.08, 1.08, 5.5, 7.4, 8.7], "RPBE": [0.14, 0.14, 13.0, 13.1, 13.1], "log10_prefactor": 16.9}, {"step": "Ni* → Ni(s)", "reaction_energy_eV": {"rev-vdW-DF2": 0.21, "r²SCAN+rVV10": -0.05, "optB88-vdW": 0.28, "RPBE": 0.38}}, {"step": "Ni(s) + Al* → NiAl(s)", "reaction_energy_eV": {"rev-vdW-DF2": -0.79, "r²SCAN+rVV10": -0.84, "optB88-vdW": -0.71, "RPBE": -0.78}}]}, {"dose": "Al(CH3)3", "sum": "2 Al(CH3)3(g) + 4 Al* → 6 Al(CH3)*", "steps": [{"step": "Al(CH3)3(g) → Al(CH3)3*", "times": "2", "rev-vdW-DF2": [-1.49, 0.0, 5.0, 4.9, 4.9], "r²SCAN+rVV10": [-1.74, 0.0, 5.0, 4.9, 4.9], "optB88-vdW": [-1.47, 0.0, 5.0, 4.9, 4.9], "RPBE": [-0.5, 0.0, 3.9, 3.2, 2.8]}, {"step": "Al(CH3)3* → Al(CH3)2* + CH3*, with no saddle by assumption", "times": "2", "note": "Many starts of Al(CH3)3* fell apart as they relaxed on the learned potential PET-MAD, so the simulation lets it split and rejoin with no saddle, beside any path that has one. DFT didn't test that.", "reaction_energy_eV": {"rev-vdW-DF2": -0.74, "r²SCAN+rVV10": -0.69, "optB88-vdW": -0.77, "RPBE": -0.96}}, {"step": "Al(CH3)2* → Al(CH3)* + CH3*", "times": "2", "rev-vdW-DF2": [-0.82, 0.06, 11.9, 12.0, 12.1], "r²SCAN+rVV10": [-0.79, 0.16, 10.8, 11.1, 11.3], "optB88-vdW": [-0.89, 0.01, 12.4, 12.4, 12.4], "RPBE": [-0.97, 0.07, 11.7, 11.9, 12.0], "bonds_at_the_saddle": "Al–C 2.98 Å", "log10_prefactor": 12.5}, {"step": "Al* + CH3* → Al(CH3)*", "times": "4", "note": "Its top isn't a converged saddle, but is held where a learned potential's was.", "rev-vdW-DF2": [0.22, 1.01, 1.5, 3.3, 4.6], "r²SCAN+rVV10": [0.27, 1.09, 0.6, 2.6, 4.0], "optB88-vdW": [0.23, 1.04, 1.2, 3.0, 4.4], "RPBE": [-0.01, 1.1, 0.5, 2.5, 3.9], "log10_prefactor": 12.2}]}, {"dose": "H2", "sum": "6 Al(CH3)* + H2(g) → 6 Al* + 5 CH4(g) + C*", "steps": [{"step": "H2(g) → H2*", "rev-vdW-DF2": [-0.04, 0.0, 5.8, 5.7, 5.7], "r²SCAN+rVV10": [-0.03, 0.0, 5.8, 5.7, 5.7], "optB88-vdW": [-0.05, 0.0, 5.8, 5.7, 5.7], "RPBE": [0.0, 0.0, 5.8, 5.7, 5.7]}, {"step": "Al(CH3)* → Al* + CH3*", "note": "Its top isn't a converged saddle, but is held where a learned potential's was.", "rev-vdW-DF2": [-0.22, 0.78, 3.4, 4.8, 5.8], "r²SCAN+rVV10": [-0.27, 0.82, 3.0, 4.5, 5.5], "optB88-vdW": [-0.23, 0.81, 3.1, 4.6, 5.6], "RPBE": [0.01, 1.11, 0.0, 2.0, 3.4], "log10_prefactor": 11.7}, {"step": "H2* → 2 H*", "rev-vdW-DF2": [-1.0, 0.2, 8.2, 8.5, 8.6], "r²SCAN+rVV10": [-1.13, 0.22, 7.9, 8.3, 8.5], "optB88-vdW": [-1.07, 0.22, 8.0, 8.3, 8.5], "RPBE": [-0.84, 0.32, 6.9, 7.4, 7.7], "bonds_at_the_saddle": "H–H 0.83 Å", "log10_prefactor": 10.2}, {"step": "CH3* → CH2* + H*", "rev-vdW-DF2": [-0.2, 1.3, -0.3, 1.8, 3.4], "r²SCAN+rVV10": [-0.18, 1.35, -0.9, 1.4, 2.9], "optB88-vdW": [-0.26, 1.34, -0.7, 1.5, 3.0], "RPBE": [-0.08, 1.41, -1.5, 0.8, 2.5], "bonds_at_the_saddle": "C–H 1.59 Å", "log10_prefactor": 13.2}, {"step": "CH2* → CH* + H*", "rev-vdW-DF2": [0.05, 1.64, -2.3, 0.5, 2.5], "r²SCAN+rVV10": [0.01, 1.76, -3.5, -0.5, 1.6], "optB88-vdW": [0.02, 1.67, -2.6, 0.3, 2.3], "RPBE": [0.07, 1.71, -3.0, -0.1, 2.0], "bonds_at_the_saddle": "C–H 1.61 Å", "log10_prefactor": 15.0}, {"step": "CH* → C* + H*", "rev-vdW-DF2": [-0.13, 1.45, -1.0, 1.5, 3.3], "r²SCAN+rVV10": [-0.22, 1.47, -1.2, 1.3, 3.1], "optB88-vdW": [-0.16, 1.49, -1.5, 1.1, 2.9], "RPBE": [0.04, 1.63, -3.0, -0.1, 1.9], "bonds_at_the_saddle": "C–H 1.73 Å", "log10_prefactor": 14.2}, {"step": "Al(CH3)* + H* → Al* + CH4*", "times": "5", "rev-vdW-DF2": [0.44, 1.9, -7.3, -3.8, -1.3], "r²SCAN+rVV10": [0.47, 1.92, -7.5, -4.0, -1.5], "optB88-vdW": [0.5, 2.03, -8.6, -4.9, -2.3], "RPBE": [0.41, 1.97, -8.0, -4.4, -1.8], "bonds_at_the_saddle": "Al–C 2.18 Å, C–H 1.52 Å", "log10_prefactor": 12.9}, {"step": "CH4* → CH4(g)", "times": "5", "rev-vdW-DF2": [0.1, 0.1, 11.6, 11.6, 11.5], "r²SCAN+rVV10": [0.11, 0.11, 11.5, 11.5, 11.5], "optB88-vdW": [0.13, 0.13, 11.2, 11.3, 11.3], "RPBE": [-0.04, 0.0, 13.0, 12.8, 12.6], "log10_prefactor": 12.5}]}]}, "competing_reactions": {"fastest_steps_of_each_reactant_and_ligand": {"NiCp(NO)*": [{"step": "NiCp(NO)* → NiCpN* + O*, with no saddle by assumption", "values": "as above"}, {"step": "NiCp(NO)* → Ni(Cp)* + NO*", "note": "Its lowest proposed path had no saddle. Any further barrier is the height of a pose on that path over the lowest one.", "rev-vdW-DF2": [-1.61, 0.01, 13.0, 12.9, 12.9], "r²SCAN+rVV10": [-1.72, 0.17, 11.3, 11.5, 11.7], "optB88-vdW": [-1.6, 0.0, 13.0, 13.1, 13.1], "RPBE": [-1.86, 0.08, 12.3, 12.3, 12.4], "log10_prefactor": 13.0}, {"step": "NiCp(NO)* → Ni(NO)* + (Cp)*", "note": "Its lowest proposed path only rose, with no saddle, so the barrier is a lower bound for that path.", "rev-vdW-DF2": [-0.33, 0.28, 9.8, 10.3, 10.7], "r²SCAN+rVV10": [-0.15, 0.43, 8.2, 9.0, 9.6], "optB88-vdW": [-0.25, 0.21, 10.6, 11.0, 11.2], "RPBE": [-0.78, 0.21, 10.6, 11.0, 11.3], "log10_prefactor": 12.8}, {"step": "NiCp(NO)* → NiCp(NO)(g)", "rev-vdW-DF2": [3.82, 3.82, -23.0, -15.8, -10.8], "r²SCAN+rVV10": [4.2, 4.2, -27.0, -19.1, -13.6], "optB88-vdW": [4.04, 4.04, -25.3, -17.7, -12.4], "RPBE": [2.11, 2.11, -4.7, -0.7, 2.0], "log10_prefactor": 17.8}], "Al(CH3)3*": [{"step": "Al(CH3)3* → Al(CH3)2* + CH3*", "rev-vdW-DF2": [-0.74, 0.01, 12.4, 12.4, 12.4], "r²SCAN+rVV10": [-0.69, 0.13, 11.2, 11.4, 11.6], "optB88-vdW": [-0.77, 0.0, 12.7, 12.6, 12.6], "RPBE": [-0.96, 0.0, 13.0, 12.9, 12.9], "bonds_at_the_saddle": "Al–C 3.02 Å", "log10_prefactor": 12.5}, {"step": "Al(CH3)3* → Al(CH3)3(g)", "rev-vdW-DF2": [1.49, 1.49, 3.5, 6.1, 7.9], "r²SCAN+rVV10": [1.74, 1.74, 0.9, 3.9, 6.0], "optB88-vdW": [1.47, 1.47, 3.7, 6.2, 8.0], "RPBE": [0.5, 0.5, 13.0, 13.1, 13.1], "log10_prefactor": 19.2}], "H2*": [{"step": "H2* → H2(g)", "rev-vdW-DF2": [0.04, 0.04, 11.3, 11.2, 11.1], "r²SCAN+rVV10": [0.03, 0.03, 11.4, 11.3, 11.2], "optB88-vdW": [0.05, 0.05, 11.2, 11.1, 11.0], "RPBE": [0.0, 0.0, 11.7, 11.5, 11.4], "log10_prefactor": 11.5}, {"step": "H2* → 2 H*", "values": "as above"}], "(Cp)*": [{"step": "(Cp)* → cyclo[CCHCHCHCH]* + H*", "rev-vdW-DF2": [0.23, 1.55, -2.0, 0.6, 2.5], "r²SCAN+rVV10": [0.15, 1.56, -2.1, 0.6, 2.5], "optB88-vdW": [0.21, 1.63, -2.8, 0.0, 1.9], "RPBE": [0.24, 1.66, -3.2, -0.3, 1.7], "bonds_at_the_saddle": "C–H 1.52 Å", "log10_prefactor": 14.3}, {"step": "(Cp)* → CHCHCHCHCH*", "rev-vdW-DF2": [0.13, 1.61, -3.2, -0.3, 1.8], "r²SCAN+rVV10": [0.11, 1.66, -3.7, -0.7, 1.4], "optB88-vdW": [0.05, 1.55, -2.5, 0.3, 2.3], "RPBE": [0.16, 1.61, -3.2, -0.3, 1.8], "bonds_at_the_saddle": "C–C 2.47 Å", "log10_prefactor": 13.9}], "NO*": [{"step": "NO* → N* + O*", "rev-vdW-DF2": [-2.72, 0.03, 12.8, 12.8, 12.9], "r²SCAN+rVV10": [-2.88, 0.05, 12.6, 12.7, 12.7], "optB88-vdW": [-2.79, 0.01, 13.0, 13.1, 13.1], "RPBE": [-2.63, 0.04, 12.8, 12.8, 12.9], "bonds_at_the_saddle": "N–O 1.77 Å", "log10_prefactor": 13.1}, {"step": "NO* → NO(g)", "rev-vdW-DF2": [3.98, 3.98, -24.9, -17.6, -12.5], "r²SCAN+rVV10": [4.09, 4.09, -26.0, -18.5, -13.3], "optB88-vdW": [4.13, 4.13, -26.5, -18.9, -13.6], "RPBE": [3.18, 3.18, -16.4, -10.5, -6.5], "log10_prefactor": 17.4}], "CH3*": [{"step": "CH3* → CH2* + H*", "values": "as above"}, {"step": "CH3* → CH3(g)", "rev-vdW-DF2": [2.71, 2.71, -12.1, -7.3, -4.0], "r²SCAN+rVV10": [2.61, 2.61, -11.1, -6.5, -3.3], "optB88-vdW": [2.72, 2.72, -12.2, -7.4, -4.1], "RPBE": [2.31, 2.31, -7.9, -3.9, -1.0], "log10_prefactor": 16.5}]}, "the_precursor_alone": {"about": "One dose and purge of the precursor on the clean face at 400 °C, in rev-vdW-DF2's simulation.", "gases_given_off_less_taken_up_per_nm2": {"NiCp(NO)(g)": -5.8, "AlCp(g)": 5.2, "CpH(g)": 0.16, "H2(g)": 0.021, "N2(g)": 0.0064, "C2H2(g)": 0.0054}, "left_on_each_nm2": {"Ni*": 9.9, "O*": 5.8, "N*": 5.8, "Al(Cp)*": 0.27, "CHCHCHCCH*": 0.16}, "one_of_its_routes": "5/2 NiAl(s) + NiCp(NO)(g) → 1/2 Ni5Al3(s) + AlCp(g) + Ni* + N* + O*", "steps": [{"step": "NiCp(NO)(g) → NiCp(NO)*", "values": "as above"}, {"step": "NiCp(NO)* → NiCpN* + O*, with no saddle by assumption", "values": "as above"}, {"step": "NiCpN* → Ni(Cp)* + N*", "values": "as above"}, {"step": "Ni(Cp)* → Ni* + (Cp)*", "values": "as above"}, {"step": "5/2 NiAl(s) → 1/2 Ni5Al3(s) + Al*", "reaction_energy_eV": {"rev-vdW-DF2": 0.49, "r²SCAN+rVV10": 0.64, "optB88-vdW": 0.39, "RPBE": 0.51}}, {"step": "Al* + (Cp)* → Al(Cp)*", "values": "as above"}, {"step": "Al(Cp)* → AlCp(g)", "values": "as above"}]}, "by_thermodynamics": {"about": "Each reactant's most favourable overall reaction by itself or with the film, whatever its rate, among the calculated solids and this network's gases, by rev-vdW-DF2's free energy at 300 °C.", "NiCp(NO)": {"reaction": "17/3 NiAl(s) + NiCp(NO)(g) → 4/3 Ni5Al3(s) + 1/3 Al2O3(s) + AlN(s) + 15/4 C(s) + 5/4 CH4(g)", "electronic energy, and free energy at 200, 300 and 400 °C with each gas at 1 bar, in eV": {"rev-vdW-DF2": [-9.3, -8.93, -8.85, -8.76], "r²SCAN+rVV10": [-9.83, -9.46, -9.38, -9.3], "optB88-vdW": [-9.89, -9.52, -9.44, -9.35], "RPBE": [-7.26, -6.89, -6.81, -6.72]}, "agreement": "The functionals agree on the sign at 300 °C, where they differ by up to 2.63 eV, or 31% of its mean size."}, "Al(CH3)3": {"reaction": "2 NiAl(s) + Al(CH3)3(g) → Ni2Al3(s) + 3/4 C(s) + 9/4 CH4(g)", "electronic energy, and free energy at 200, 300 and 400 °C with each gas at 1 bar, in eV": {"rev-vdW-DF2": [-1.76, -2.04, -2.1, -2.16], "r²SCAN+rVV10": [-1.78, -2.06, -2.12, -2.18], "optB88-vdW": [-1.71, -1.98, -2.04, -2.1], "RPBE": [-1.58, -1.86, -1.92, -1.98]}, "agreement": "The functionals agree on the sign at 300 °C, where they differ by up to 0.20 eV, or 10% of its mean size."}, "H2": "none"}, "decomposition_in_the_gas": {"method": "Single points in Gaussian bases in our DFT code, on PBE0-D3(BJ) structures, for the single steps that a search with the learned potential OrbMol-v2 found likeliest. Saddles have transition-state theory's rates, and bonds that break without one a ceiling, from rejoining at every collision. The rates are for 10 Pa of the vapour in 100 Pa of N2, and are forward ones alone, so less is lost where the products rejoin. Surfaces, chains and routes of several steps aren't counted, and can be far faster. Against 5 measured rates of silanes' and aluminium alkyls' eliminations at high pressure, the rates were off by a mean factor of 18.1 in ωB97M-V, 19.8 in PBE0-D3(BJ) and 86.0 in r²SCAN-D4. As free-energy barriers, in ωB97M-V, 8 differences between them of over 0.2 eV (0.68 on average) were 29% off, and 100% had the right sign. So ωB97M-V missed our pass mark (tenfold, with differences under 50% off and 85% right in sign). No transition metal's rate was checked, nor the slowing at low pressure. These rates aren't in the simulation.", "NiCp(NO)": {"fastest_at_400_°C": "NiCp(NO) → NiCp + NO", "doubts": ["Some of these results are doubtful; see the notes after them."], "log10 of a ceiling on the calculated channels' forward rate per second at 200, 300 and 400 °C": {"ωB97M-V": [-5.5, -1.3, 1.3], "PBE0-D3(BJ)": [-10.2, -5.0, -1.4], "r²SCAN-D4": [-22.2, -14.8, -9.7], "ωB97M(2)": [-17.9, -11.3, -6.7], "CCSD(T)": [-17.3, -10.8, -6.3]}, "notes_on_the_results": {"doubts": ["ωB97M-V's energy of NiCp(NO) → NiCp + NO is 108 kJ/mol below CCSD(T)'s 351 (both electronic), so the main value is unsure."]}}, "Al(CH3)3": {"fastest_at_400_°C": "Al(CH3)3 → Al(CH3)2 + CH3", "log10 of a ceiling on the calculated channels' forward rate per second at 200, 300 and 400 °C": {"ωB97M-V": [-21.6, -14.8, -9.9], "PBE0-D3(BJ)": [-18.9, -12.6, -8.1], "r²SCAN-D4": [-17.6, -11.4, -7.1], "ωB97M(2)": [-21.1, -14.3, -9.6], "CCSD(T)": [-20.3, -13.7, -9.0]}}, "H2": {"fastest_at_400_°C": "H2 → 2 H", "log10 of a ceiling on the calculated channels' forward rate per second at 200, 300 and 400 °C": {"ωB97M-V": [-39.8, -31.6, -25.8], "PBE0-D3(BJ)": [-38.0, -30.1, -24.5], "r²SCAN-D4": [-39.4, -31.3, -25.6], "ωB97M(2)": [-39.8, -31.6, -25.8], "CCSD(T)": [-40.2, -31.9, -26.1]}}}}, "simulated_growth": {"about": "Simulated every 25 °C. Growth is the metal's atoms a nm² in the last cycle, and counts from 0.15. It's unlimited, as in chemical vapour deposition, if it's over 30 or if a dose of the precursor by itself still deposits over a quarter as much after 200 to 1,900 s of it, on the shared steps, which lack any traps or routes that this cycle's add. That deposit may then still be changing, by tenfold or more. What one reactant deposits otherwise is named at about that share, and etching is a net loss of the metal. Such rates assume an endless supply of gas. Self-limited growth needn't be saturated, since the cycle may clear the residues that stop a reactant by itself. A window is where growth is self-limited, the metal's share of the deposit is within 9 at.% of the film's, the precursor doesn't go on depositing with its residues, and no foreign solid is named. One is named only if it's favoured at the end of every dose (in unlimited growth, of the precursor's), among the elements and the incomplete set of compounds, nearly all binary, that were calculated. The face also has to hold over one atom a nm² of each of its foreign elements, even if only in whole ligands, so a solid may be favoured within a window too. Of several, the one that gains most for each of its atoms is named, though another may be more stable. All four functionals put every checked deposition from a halide, a carbonyl or RuO4 too far uphill, by about half of its enthalpy's mean size, so a lack of growth, or etching, may be false even where they agree.", "doubt": "Any metal from the precursor by itself grows at this compound face's rates, though it would soon cover the face, so such growth may be false. As the precursor lands, a ligand already lets go of much of its hold on the metal, so its binding includes that, and its first barriers aren't those of the whole molecule. Whether a search finds such a form is partly chance, and can make similar precursors' binding differ by over 2 eV. The precursor's carbon has no sink in the model's main runs, so any that stays shuts the face, and limits the growth by assumption. A lack of deposition by the precursor alone, or a window's upper end, is therefore no sign that it's stable. In the other limit, if its carbon can also become graphite with no barrier, which may be too easy, the precursor alone still stops up to 650 °C in rev-vdW-DF2. Other residues, or fragments that don't reach bare C, can still shut the face, so that is no sign of stability either. Near or below the simulated amounts of O*, DFT's layers rebuild the face or react, so their saturation is unsure, and a real face may go on reacting.", "rev-vdW-DF2": {"outcomes": {"50 °C": "no growth of NiAl, with solid AlN favoured", "75 to 275 °C": "no growth of NiAl, with solid C favoured", "300 to 325 °C": "no growth of NiAl, with solid AlN favoured", "350 to 375 °C": "no growth of NiAl, with solid AlN favoured; the co-reactant by itself, from the clean face, goes on depositing its own metal", "400 to 450 °C": "the cycles deposit an excess of the co-reactant's metal, with solid AlN favoured; the co-reactant by itself, from the clean face, goes on depositing its own metal", "475 to 525 °C": "the cycles deposit an excess of the co-reactant's metal, off the film's composition, with solid AlN favoured; the co-reactant by itself, from the clean face, goes on depositing its own metal", "550 to 600 °C": "the cycles deposit an excess of the co-reactant's metal, off the film's composition, with solid AlN favoured; a dose converts or removes nearly all of the main solid within reach, so the amounts may depend on that assumed depth; the co-reactant by itself, from the clean face, goes on depositing its own metal", "625 °C": "the cycles deposit an excess of the co-reactant's metal, off the film's composition; a dose converts or removes nearly all of the main solid within reach, so the amounts may depend on that assumed depth; the co-reactant by itself, from the clean face, goes on depositing its own metal", "650 °C": "unlimited growth, off the film's composition, with solid AlN favoured; the co-reactant by itself, from the clean face, goes on depositing its own metal"}, "°C": [100, 150, 200, 250, 300, 350, 400], "Ni in a cycle": [0, 0, 0, 0, 0, 0, 0.011], "Al in a cycle": [0, 0, 0, 0.011, 0, 0.047, 2.1], "Ni from the precursor alone, with no sink for its carbon": [-0.0072, 0, 0, 0, 0, 0, -0.006], "Ni from the precursor alone, if its residues can form solids, and its carbon graphite, with no barrier": [-0.0072, 0, 0, 0, 0, 0, 0], "atoms from Al(CH3)3 alone, in one dose after a long exposure of the clean face": [0, 0, 0, 0.019, 0.013, 0.36, 3.6], "still_changing_in_the_last_cycle": "50, 225, 325 and 425 to 450 °C", "earlier_cycles_that_did_grow_where_the_last_doesn't,_if_ten_or_more": {"250 °C": 13}, "C left in broken ligands by its first dose": [0, 0.05, 0.49, 0.65, 0.79, 0.86, 0.96], "at_375_°C_where_the_cycles_give_no_growth": {"left_on_each_nm2": {"Al*": 11, "O*": 6.6, "N*": 5.6, "Al(CH3)*": 4.8}, "most_limiting_step": "The face is still slowly filling with O, of which the doses remove less than they bring."}}, "r²SCAN+rVV10": {"outcomes": {"50 to 125 °C": "no growth of NiAl, with solid Al2O3 favoured", "150 to 225 °C": "no growth of NiAl, with solid C favoured", "250 °C": "no growth of NiAl, with solid AlN favoured", "275 to 325 °C": "no growth of NiAl, with solid AlN favoured; the co-reactant by itself, from the clean face, goes on depositing its own metal", "350 to 525 °C": "the cycles deposit an excess of the co-reactant's metal, with solid AlN favoured; the co-reactant by itself, from the clean face, goes on depositing its own metal", "550 to 625 °C": "the cycles deposit an excess of the co-reactant's metal, off the film's composition, with solid AlN favoured; the co-reactant by itself, from the clean face, goes on depositing its own metal", "650 °C": "the cycles deposit an excess of the co-reactant's metal, off the film's composition, with solid AlN favoured; a dose converts or removes nearly all of the main solid within reach, so the amounts may depend on that assumed depth; the co-reactant by itself, from the clean face, goes on depositing its own metal"}, "°C": [100, 150, 200, 250, 300, 350, 400], "Ni in a cycle": [0, 0, 0, 0, 0, 0.0071, 0.012], "Al in a cycle": [0, 0, 0.024, 0, 0.093, 1.3, 8.2], "Ni from the precursor alone, with no sink for its carbon": [0, 0.014, 0, 0, 0, 0, 0], "Ni from the precursor alone, if its residues can form solids, and its carbon graphite, with no barrier": [0, 0.014, 0, 0, 0, 0, 0], "atoms from Al(CH3)3 alone, in one dose after a long exposure of the clean face": [0, 0, 0.013, 0.024, 0.74, 6.8, 55], "still_changing_in_the_last_cycle": "125, 175, 300 and 475 to 500 °C", "earlier_cycles_that_did_grow_where_the_last_doesn't,_if_ten_or_more": {"150 °C": 22}, "C left in broken ligands by its first dose": [0, 0.011, 0.41, 1.2, 1.4, 1.6, 1.7], "at_325_°C_where_the_cycles_give_no_growth": {"left_on_each_nm2": {"Al*": 8.9, "O*": 6.4, "Al(CH3)*": 5.9, "N*": 5.6}, "most_limiting_step": "The face is still slowly filling with O, of which the doses remove less than they bring."}}, "optB88-vdW": {"outcomes": {"50 to 75 °C": "no growth of NiAl, with solid AlN favoured", "100 to 300 °C": "no growth of NiAl, with solid C favoured", "325 °C": "no growth of NiAl, with solid AlN favoured", "350 to 400 °C": "no growth of NiAl, with solid AlN favoured; the co-reactant by itself, from the clean face, goes on depositing its own metal", "425 to 475 °C": "the cycles deposit an excess of the co-reactant's metal, with solid AlN favoured; the co-reactant by itself, from the clean face, goes on depositing its own metal", "500 °C": "the cycles deposit an excess of the co-reactant's metal, with solid Al2O3 favoured; the co-reactant by itself, from the clean face, goes on depositing its own metal", "525 to 550 °C": "the cycles deposit an excess of the co-reactant's metal, off the film's composition, with solid AlN favoured; the co-reactant by itself, from the clean face, goes on depositing its own metal", "575 to 600 °C": "the cycles deposit an excess of the co-reactant's metal, off the film's composition, with solid AlN favoured; a dose converts or removes nearly all of the main solid within reach, so the amounts may depend on that assumed depth; the co-reactant by itself, from the clean face, goes on depositing its own metal", "625 to 650 °C": "the cycles deposit an excess of the co-reactant's metal, off the film's composition; a dose converts or removes nearly all of the main solid within reach, so the amounts may depend on that assumed depth; the co-reactant by itself, from the clean face, goes on depositing its own metal"}, "°C": [100, 150, 200, 250, 300, 350, 400], "Ni in a cycle": [0, 0, 0, 0, 0, 0, 0.012], "Al in a cycle": [0, 0, 0, 0.02, 0, 0, 0.38], "Ni from the precursor alone, with no sink for its carbon": [-0.0096, 0, 0, 0, 0, 0, -0.0089], "Ni from the precursor alone, if its residues can form solids, and its carbon graphite, with no barrier": [-0.0096, 0, 0, 0, 0, 0, -0.0083], "atoms from Al(CH3)3 alone, in one dose after a long exposure of the clean face": [0, 0, 0, 0.0084, 0.018, 0.29, 2.7], "still_changing_in_the_last_cycle": "250 and 375 to 500 °C", "earlier_cycles_that_did_grow_where_the_last_doesn't,_if_ten_or_more": {"250 °C": 18, "275 °C": 13}, "C left in broken ligands by its first dose": [0, 0.014, 0.048, 0.09, 0.19, 0.26, 0.36], "at_400_°C_where_the_cycles_give_no_growth": {"left_on_each_nm2": {"Al*": 9.8, "O*": 7.4, "N*": 4.8, "Al(CH3)*": 2.8}, "most_limiting_step": "The face is still slowly filling with O, of which the doses remove less than they bring."}}, "RPBE": {"outcomes": {"50 to 100 °C": "no growth of NiAl, with solid AlN favoured", "125 to 225 °C": "no growth of NiAl, with solid C favoured", "250 to 275 °C": "no growth of NiAl, with solid AlN favoured", "300 to 375 °C": "no growth of NiAl, with solid AlN favoured; the co-reactant by itself, from the clean face, goes on depositing its own metal", "400 to 525 °C": "the cycles deposit an excess of the co-reactant's metal, with solid Al2O3 favoured; the co-reactant by itself, from the clean face, goes on depositing its own metal", "550 °C": "the cycles deposit an excess of the co-reactant's metal, off the film's composition, with solid Al2O3 favoured; the co-reactant by itself, from the clean face, goes on depositing its own metal", "575 °C": "the cycles deposit an excess of the co-reactant's metal, off the film's composition, with solid Al2O3 favoured; a dose converts or removes nearly all of the main solid within reach, so the amounts may depend on that assumed depth; the co-reactant by itself, from the clean face, goes on depositing its own metal", "600 to 650 °C": "the cycles deposit an excess of the co-reactant's metal, off the film's composition; a dose converts or removes nearly all of the main solid within reach, so the amounts may depend on that assumed depth; the co-reactant by itself, from the clean face, goes on depositing its own metal"}, "°C": [100, 150, 200, 250, 300, 350, 400], "Ni in a cycle": [0, 0, 0.0053, 0, 0.0061, 0.019, 0.017], "Al in a cycle": [0, 0, 0.0054, 0.013, 0.0091, 0.028, 1.1], "Ni from the precursor alone, with no sink for its carbon": [-0.036, 0, 0, 0, 0, 0.0092, 0.023], "Ni from the precursor alone, if its residues can form solids, and its carbon graphite, with no barrier": [-0.036, 0, 0, 0, 0, 0.01, 0.024], "atoms from Al(CH3)3 alone, in one dose after a long exposure of the clean face": [0.0064, 0, 0.0058, 0.0085, 0.22, 0.68, 6.3], "still_changing_in_the_last_cycle": "75, 250 to 275 and 350 to 450 °C", "earlier_cycles_that_did_grow_where_the_last_doesn't,_if_ten_or_more": {"250 °C": 18, "275 °C": 24}, "C left in broken ligands by its first dose": [0, 0, 0, 0.0096, 0.017, 0.031, 0.068], "at_375_°C_where_the_cycles_give_no_growth": {"left_on_each_nm2": {"O*": 9.9, "Al*": 9.2, "N*": 2.2, "Al(CH3)*": 1.3}, "most_limiting_step": "The face is still slowly filling with O, of which the doses remove less than they bring."}}, "rev-vdW-DF2, if every adsorbate crowds every other": {"50 to 200 °C": "no growth of NiAl, with solid AlN favoured", "225 to 325 °C": "no growth of NiAl, with solid C favoured", "350 to 450 °C": "no growth of NiAl, with solid C favoured; the co-reactant by itself, from the clean face, goes on depositing its own metal", "475 °C": "no growth of NiAl, with solid AlN favoured; the co-reactant by itself, from the clean face, goes on depositing its own metal", "500 to 575 °C": "no growth of NiAl, with solid Al2O3 favoured; the co-reactant by itself, from the clean face, goes on depositing its own metal", "600 to 650 °C": "the cycles deposit an excess of the co-reactant's metal, off the film's composition, with solid AlN favoured; a dose converts or removes nearly all of the main solid within reach, so the amounts may depend on that assumed depth; the co-reactant by itself, from the clean face, goes on depositing its own metal"}}, "one_simulated_cycle": {"about": "Cycle 100 of rev-vdW-DF2's simulation at 400 °C, on each nm². Only the largest amounts are given.", "doses": [{"dose": "NiCp(NO)", "gases_given_off_less_taken_up": {"NiCp(NO)(g)": -0.011, "AlCp(g)": 0.011, "CH3(g)": 0.008}, "left_after_its_purge": {"Al*": 10, "O*": 7.1, "N*": 5.1, "Al(CH3)*": 4.4}, "change_in_solids": {"Al(s)": -0.024}}, {"dose": "Al(CH3)3", "gases_given_off_less_taken_up": {"CH3(g)": 6.5, "Al(CH3)3(g)": -2.6}, "left_after_its_purge": {"Al*": 10, "O*": 7.1, "Al(CH3)*": 5.9, "N*": 5.1}, "change_in_solids": {"Al(s)": 1.2}}, {"dose": "H2", "gases_given_off_less_taken_up": {"AlH(CH3)2(g)": 0.53, "H2(g)": -0.39, "CH4(g)": 0.25, "CH3(g)": 0.14}, "left_after_its_purge": {"Al*": 10, "O*": 7.1, "N*": 5.1, "Al(CH3)*": 4.4}, "change_in_solids": {"Al(s)": 0.92}}], "atoms_still_piling_up_in_each_cycle": {"O": 0.011}}, "simulated_window_up_to_400_°C": {"rev-vdW-DF2": "none", "r²SCAN+rVV10": "none", "optB88-vdW": "none", "RPBE": "none", "agreement": "No functional has one.", "rev-vdW-DF2, if every adsorbate crowds every other": "none"}}